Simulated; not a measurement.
{"formula": "LuZn3P3", "space_group": "P6_3/mmc", "property": "band gap", "method": {"name": "HSE06, without phonons or spin–orbit coupling, but for the values that name the coupling", "program": "dft", "known_error": "In our tests on 27 semiconductors to which it gave under 1 eV, HSE06 missed the measured gap by 0.2 eV on average."}, "structure": {"cell": {"a": 3.941, "c": 19.655}, "sites": [["Lu", "2a", 0, 0, 0], ["Zn", "2c", "1/3", "2/3", 0.25], ["Zn", "4f", "1/3", "2/3", 0.6282], ["P", "2d", "1/3", "2/3", 0.75], ["P", "4f", "1/3", "2/3", 0.0823]], "relaxed_in": "r²SCAN", "starting_structure": "a calculated one, made by putting other elements into a structure from the Materials Project or the Crystallography Open Database and relaxing it with the learned potential PET-OMat"}, "values": {"band_gap_eV": 0.91, "gap_type": "indirect", "valence_top_at": "Γ", "conduction_bottom_at": "M", "least_direct_gap_eV": 2.1, "least_direct_gap_at": "Γ", "band_gap_with_spin_orbit_eV": 0.89}, "ground_state": {"method": "r²SCAN", "program": "dft", "energy_above_hull_meV_per_atom": 0, "band_gap_eV": 0.53, "magnetic_order": "none"}, "notes_on_the_results": {"notes": ["The gap with spin–orbit coupling is HSE06's, less the 0.02 eV that the coupling takes from the gap in r²SCAN on this structure."]}, "run_times": {"this_property": ["HSE06 single point with band energies (14 atoms, 98 k-points, bands at 3 k-points): 2.1 min on 16 vCPUs (Intel Xeon).", "r²SCAN+SOC single point with band energies (14 atoms, 98 k-points, with a search for the band edges over many further k-points): 15 s on 16 vCPUs (Intel Xeon).", "Together these used 38 vCPU-minutes.", "Of these, the runs added for a study of the band edges with spin–orbit coupling (methods run: r²SCAN+SOC) used 4.0 vCPU-minutes.", "A calculation may also rest on runs that weren't added for it."]}}